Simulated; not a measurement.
{"formula": "Cu3AsS4", "space_group": "I-42m", "property": "doping limits", "method": {"name": "r²SCAN supercells of the charged native defects, at one k-point, corrected for their size, and set against HSE06's band edges", "program": "VASP 6.6.1, with our DFT code for the band edges and the permittivity, and pydefect 0.10.1 for the correction", "known_error": "Where two crystals' limits differed by 0.75 eV or more, the one with the lower value had reached the higher measured carrier density in 26 of 26 p-type pairs, mostly against three oxides, and 36 of 47 n-type ones, and in wide gaps the limits can be too hopeful by 0.7 eV or more."}, "notes": ["A limit is the Fermi level at which the first of these native defects costs nothing, and says nothing of whether a dopant dissolves or is shallow.", "The remaining notes are on the crystal's structure and ground state.", "r²SCAN puts Cu's and Ag's filled d levels too high, so such a compound's gap is typically 0.6 to 1.1 eV too narrow, and can close."], "values": {"host_band_gap_eV": 0.73, "p_type_limit_above_valence_band_eV": -1.16, "n_type_limit_below_conduction_band_eV": 0.18, "growth_for_these_limits": "the only one that competing phases leave"}, "structure": {"cell": {"a": 5.259, "c": 10.481}, "sites": [["Cu", "2a", 0, 0, 0], ["Cu", "4d", 0, 0.5, 0.25], ["As", "2b", 0, 0, 0.5], ["S", "8i", 0.2531, 0.2531, 0.1258]], "relaxed_in": "r²SCAN", "starting_structure": "a calculated one from the Materials Cloud three-dimensional crystals database, as copied in the data set Massive Atomic Diversity"}, "ground_state": {"method": "r²SCAN", "program": "our DFT code", "energy_above_hull_meV_per_atom": 22, "magnetic_order": "none"}, "notes_on_the_results": {"notes": ["The limits are from vacancies of Cu, As and S; the vacancy of a whole AsS₄ ion; interstitial Cu, As and S; the antisites S on Cu, S on As, Cu on S, As on Cu, Cu on As and As on S. Net charges are in brackets, with any spin. With its electrons paired, each is taken at its usual charges, or, if it has none, at growing charges of both signs, up to one that is too great for it, and beyond 4 only as far as its ions' full charges lead. Unpaired electrons are tried where one of those states has a level for them. A listed state needn't be the defect's stable one anywhere in the gap, and at a high charge may include carriers that the host traps beside it. No molecular ion was calculated as an interstitial. The supercell has 48 atoms, and its images lie 9.8 Å apart. There, at one mean-value k-point, away from Γ, VASP relaxed 43 defect structures with PBEsol, and then, with r²SCAN, each defect's best at each charge that it held. A relaxation stops, often at its first step in the second functional, once it is predicted to gain under 4 meV more in the first or 8 meV in the second, and that gain is counted. One that runs out of steps may have up to 50 meV left. The size correction (after Kumagai and Oba) uses a static permittivity of 15.9 to 16.4 by axis, from our DFT code's perturbation theory with r²SCAN. That functional gives this crystal next to no gap, so the permittivity is a rough one, from a coarse k-mesh that avoids the points of high symmetry.", "Aligned by the mean electrostatic potential, HSE06's valence-band top lies 0.61 eV below r²SCAN's, and its conduction-band bottom 0.10 eV above r²SCAN's, whose gap is 0.01 eV with the supercell's settings. Since its bands meet or nearly do, r²SCAN's edges needn't be the same states as HSE06's, so whatever rests on them is rough. The chemical potentials are bounded by the crystal's competing phases, calculated in our DFT code with r²SCAN at 0 K. Any lower form of its own formula is ignored. These energies put the crystal 22 meV per atom above its competing phases of other formulas, which is within the functional's error, so it is taken as level with them, which narrows the chemical potentials' range or fixes them.", "p-type limit: −1.16 eV, counted from the valence-band top into the gap, and so inside the band. Only with the Fermi level there would the AsS₄ vacancy (3+) cost nothing. This is with chemical potentials, counted from the elements at 0 K, of −0.59 eV for Cu, −0.70 eV for As and 0.00 eV for S, in equilibrium with elemental S, solid Cu₉As₄S₁₂ (structure by analogy) and solid CuS from our own calculations. The limit depends on how stable solid Cu₉As₄S₁₂ really is, for which only a predicted structure was used.", "In that growth, with the Fermi level at the valence-band top, the formation energies, in the order in which the donors would pin it, are 3.48 eV for the AsS₄ vacancy (3+), 1.25 eV for interstitial Cu (+), 1.61 eV for S on Cu (+), 2.01 eV for Cu on S (+) and 2.89 eV for interstitial As (+). Around the AsS₄ vacancy (3+), its 12 nearest Cu (at first 3.71 Å away) move by 0.4 to 0.7 Å outwards, counted from where the ion's middle was.", "n-type limit: 0.18 eV, counted from the conduction-band bottom into the gap. With the Fermi level there, the Cu vacancy (−) costs nothing. By HSE06's edges that is too near the edge to tell whether n-type doping is hindered. This is in the same growth. The limit depends on how stable solid Cu₉As₄S₁₂ and solid CuS really are, for which only a predicted structure was used.", "In that growth, with the Fermi level at the conduction-band bottom, the formation energies, in the order in which the acceptors would pin it, are −0.18 eV for the Cu vacancy (−), 0.85 eV for Cu on As (4−), 3.10 eV for the As vacancy (5−), 1.32 eV for the S vacancy (2−), 2.79 eV for Cu on S (3−), 2.91 eV for interstitial S (2−) and 2.12 eV for Cu on S (−). Where a defect costs more at a greater charge, by these energies it never takes that charge with the Fermi level in the gap. Around the Cu vacancy (−), its 4 nearest S (at first 2.30 Å away) move by under 0.05 Å on average.", "The S vacancy (2+), the S vacancy (+), interstitial As (5+), interstitial As (3+), interstitial As (4+), interstitial As (2+), S on Cu (3+), S on Cu (2+), S on As (+), Cu on S (3+), Cu on S (2+), As on Cu (4+), As on Cu (2+), As on Cu (3+) and As on Cu (+) are left out, since each doesn't hold that charge here, and takes electrons from the valence band or from distant atoms. Cu on As (3−) and As on S (−) are left out, since each doesn't hold that charge here, and gives electrons to the conduction band or to distant atoms. Whether a defect holds a charge was tested only in PBEsol or r²SCAN, so a state that is left out might be held with the Fermi level between r²SCAN's band edge and HSE06's. The p-type limit lies beyond r²SCAN's own band edge, so such a state could pin the Fermi level sooner. A hole or an electron in a wide orbital that is made of a band's own states is taken to move with that band's edge from r²SCAN to HSE06. The formation energies above include that change, which is 0.20 eV for interstitial S (2−). Far inside a band, a charge state that wasn't calculated can form first. So may one that the defect doesn't hold at the band's edge. Such a limit can therefore be too hopeful, by up to about 1 eV."]}, "run_times": {"this_property": ["Our DFT code, r²SCAN single point, 2 runs (8 atoms): 7 s (75 k-points) and 11 s (245 k-points) on 4 vCPUs (AMD EPYC).", "Our DFT code, r²SCAN single point with band energies, 3 runs (8 atoms, 147 k-points): from 12 s (bands at 4 k-points) to 22 s (bands at 90 k-points) on 4 vCPUs (AMD EPYC), summing to 47 s.", "Our DFT code, r²SCAN single point with band energies (8 atoms, 147 k-points, bands at 463 k-points): 17 s on 16 vCPUs (AMD EPYC).", "Our DFT code, HSE06 single point with band energies, 2 runs (8 atoms, 5×5×5 k-mesh): 54 s (bands at 3 k-points) and 58 s (bands at 4 k-points) on 16 vCPUs (AMD EPYC).", "Our DFT code, HSE06 single point (8 atoms, 5×5×5 k-mesh): 28 s on 16 vCPUs (AMD EPYC).", "Our DFT code, r²SCAN DFPT permittivity and Born charges with their ground state (8 atoms, 75 k-points): 3.4 min on 4 vCPUs (AMD EPYC).", "Our DFT code, r²SCAN DFPT Γ-point phonons with their ground state (8 atoms, 75 k-points): 24 min on 4 vCPUs (AMD EPYC).", "pydefect, finite-size charge corrections, 56 runs: 2 to 3 s each on 4 vCPUs, summing to 2.3 min.", "Its runs, timed or not, include those on the perfect crystal, and any on an element, but not those behind its hull of competing phases."]}}